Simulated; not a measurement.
{"formula": "Ba2ZnSb2", "space_group": "Ibam", "property": "point defect", "of": {"defect": "Zn on Sb's site"}, "method": {"name": "DD-RSH-CAM supercell at one k-point, with the atoms held where r²SCAN+rVV10 left them after a search in PBEsol, and corrected for its size", "program": "Our DFT code for the hybrid's energies, with VASP 6.6.1 for the search and the defect's orbitals, our DFT code for the band gap and the permittivities, and pydefect 0.10.1 for the correction", "known_error": "This sort of defect wasn't checked systematically, but donors' levels deeper than 0.1 eV were 0.4 eV from measured ones on average, and anion vacancies' 0.2 eV. Those checks against measurement, and any on this hybrid's levels in the notes, took its energies from VASP, and weren't repeated with our DFT code's, which are used here."}, "notes": ["Charges from +3 to −3 were calculated, in a supercell of 50 atoms whose images lie 13.1 Å apart. There, at one mean-value k-point, away from Γ, VASP relaxed 23 defect structures with PBEsol, and then, with r²SCAN+rVV10, the best at each charge that the defect held. A relaxation stops, often at its first step in the second functional, once it is predicted to gain under 4 meV more in the first or 8 meV in the second, and that gain is counted. One that runs out of steps may have up to 50 meV left. The size correction (after Kumagai and Oba) uses a static permittivity of 16 to 23 by axis.", "Only the nearest neighbours are listed, so longer bonds may be left out.", "The remaining notes are on the crystal's structure and ground state.", "Without spin–orbit coupling, a narrow gap in r²SCAN+rVV10 of a compound of Sb, Te, Hg or Tl can be too wide as well as too narrow.", "With spin–orbit coupling a gap in r²SCAN+rVV10 is usually too narrow, so it needn't be nearer the real one than the gap without."], "caution": "Some of these results are doubtful; see the notes after them.", "values": {"host_band_gap_eV": 0.87, "stable_charges": [2, 1, 0, -1], "transition_levels": [{"charges": "+2/+1", "above_valence_band_eV": 0.16, "below_conduction_band_eV": 0.7}, {"charges": "+1/0", "above_valence_band_eV": 0.61, "below_conduction_band_eV": 0.26}, {"charges": "0/-1", "above_valence_band_eV": 0.75, "below_conduction_band_eV": 0.12}]}, "structure": {"cell": {"a": 7.197, "b": 14.161, "c": 6.966}, "sites": [["Ba", "8j", 0.2038, 0.3632, 0], ["Zn", "4a", 0, 0, 0.25], ["Sb", "8j", 0.2054, 0.1104, 0]], "relaxed_in": "r²SCAN+rVV10", "starting_structure": "a measured one from the Crystallography Open Database"}, "ground_state": {"method": "r²SCAN+rVV10", "program": "our DFT code", "energy_above_hull_meV_per_atom": 0, "magnetic_order": "none"}, "notes_on_the_results": {"notes": ["VASP then ran DD-RSH-CAM on six of the defect's structures and on the perfect cell, with the atoms held. Those are the states that were stable in r²SCAN or might become so, and the hybrid hasn't tested any other charge. The valence-band top is the perfect cell's highest level, moved by r²SCAN's step from its k-point to the true top, and the gap of 0.9 eV is DD-RSH-CAM's by our DFT code. These values leave out spin–orbit coupling, which narrows the ground state's gap by 0.20 eV. DD-RSH-CAM's share of exact exchange falls from 100% at short range to 10% at long range, which is the inverse of the crystal's electronic permittivity, and is half way between at 0.4 Å. Our DFT code then ran each of VASP's DD-RSH-CAM supercells again, with its own PAW files, starting from VASP's spins, and sought no other spin. The hybrid's energies and forces, the potentials for its size corrections and the perfect cell's levels are all our DFT code's. VASP's runs give only the shapes and heights of the defect's orbitals, which decide whether a state counts, and the atoms' shares of the spin.", "As the Fermi level rises through the gap, the defect's charge goes from +2 to +1, then 0, then −1. (+2/+1) lies 0.16 eV above the valence-band top and 0.70 eV below the conduction-band bottom. (+1/0) lies 0.61 eV above the valence-band top and 0.26 eV below the conduction-band bottom. (0/−1) lies 0.75 eV above the valence-band top and 0.12 eV below the conduction-band bottom.", "Counting from the valence-band top, the study from r²SCAN+rVV10's energies, in HSE06's gap of 0.8 eV, has (+2/+1) at 0.12 eV; (+1/0) at 0.46 eV; (0/−1) at 0.62 eV. That puts (+2/+1) 0.68 eV, (+1/0) 0.34 eV and (0/−1) 0.18 eV below HSE06's conduction-band bottom.", "At a charge of −1, it has 2 Zn at 2.60 Å and 6 Ba at 3.44 to 3.65 Å, where Sb had 2 Zn at 2.77 Å and 6 Ba at 3.56 to 3.63 Å. At a charge of 0, with one unpaired electron and 71% of the atoms' spin on three Zn and four Sb, it has 2 Zn at 2.62 to 2.66 Å and 6 Ba at 3.56 to 3.69 Å, where Sb had 2 Zn at 2.77 Å and 6 Ba at 3.56 to 3.63 Å. At a charge of +1, it has 2 Zn at 2.67 Å and 6 Ba at 3.57 to 3.74 Å, where Sb had 2 Zn at 2.77 Å and 6 Ba at 3.56 to 3.63 Å. At a charge of +2, with one unpaired electron and 45% of the atoms' spin on one Zn and one Sb, it has 2 Zn at 2.67 Å and 6 Ba at 3.59 to 3.80 Å, where Sb had 2 Zn at 2.77 Å and 6 Ba at 3.56 to 3.63 Å.", "That near the valence-band top, and at so high a charge, (+2/+1) may not lie in the gap at all, given the error of the correction for the cell's size. Not every starting structure settled in the search for a distortion that traps an electron at a charge of +1, so a lower state at a charge of 0 may have been missed.", "In r²SCAN another spin lay about as low at a charge of +1. The hybrid wasn't run with that spin, so such a charge may be more stable than it seems here.", "The charge 0 is stable by only 0.07 eV, which is within this method's error, so it may not be stable at all."]}, "run_times": {"this_property": ["Our DFT code, r²SCAN DFPT permittivity and Born charges with their ground state (10 atoms, 128 k-points, further k-points of its own for the field's response): 93 s on 16 vCPUs (AMD EPYC).", "Our DFT code, RPA@r²SCAN dielectric matrix at one q-point with its ground state (10 atoms, 4 k-points, 1,481 empty bands, 150 eV screening cutoff): 42 s on 16 vCPUs (AMD EPYC).", "Our DFT code, DD-RSH-CAM single point (10 atoms, 48 k-points): 2.7 min on 16 vCPUs (AMD EPYC).", "Our DFT code, DD-RSH-CAM's screened stand-in single point with band energies (10 atoms, 48 k-points, bands at 2 k-points): 3.1 min on 16 vCPUs (AMD EPYC).", "Our DFT code, r²SCAN single point, 2 runs (10 atoms): 12 s (32 k-points) and 15 s (128 k-points) on 4 vCPUs (AMD EPYC).", "Our DFT code, r²SCAN single point with band energies (10 atoms, 72 k-points, bands at 80 k-points): 10 s on 16 vCPUs (AMD EPYC).", "Our DFT code, r²SCAN single point with band energies, 2 runs (10 atoms): 9 s (48 k-points, bands at 4 k-points) and 18 s (72 k-points, bands at 22 k-points) on 4 vCPUs.", "Our DFT code, HSE06 single point with band energies (10 atoms, 48 k-points, bands at 2 k-points): 3.6 min on 16 vCPUs (AMD EPYC).", "Our DFT code, r²SCAN DFPT Γ-point phonons, permittivity and Born charges with their ground state (10 atoms, 128 k-points, further k-points of its own for the field's response): 8.3 min on 4 vCPUs (Intel Xeon 6975P-C).", "pydefect, finite-size charge corrections, 36 runs: 2 to 4 s each on 4 vCPUs, summing to 91 s.", "Our DFT code, DD-RSH-CAM single point of a supercell, 7 runs (50 atoms, 1 k-point): from 3.7 min to 12 min (both of those: spin-polarised) on 4 vCPUs (Intel Xeon), summing to 45 min.", "Its runs, timed or not, include those on the perfect crystal, and the semilocal search for the defect's structures."]}}